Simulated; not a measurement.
{"formula": "TiV3O8", "space_group": "P1", "property": "magnetic ordering temperature, exchange couplings and magnons", "method": {"name": "r²SCAN+U (U = 1.4 eV on Ti and 1 eV on V) fit to collinear orders' energies, with a classical Monte Carlo", "program": "The DFT code and UppASD 6.0.2", "known_error": "On oxides and fluorides with a U it was mostly too low, and came within a quarter of the measured ordering temperature for 7 of 9 in our first test but only 1 of 11 in a second, where it gave 0.1 to 2 times the measured one, and it was far too high for a ferromagnetic iodide."}, "notes": ["The couplings are from the energies of collinear orders, with the relaxed crystal held. 26 runs were made, in cells of up to 48 atoms. The k-meshes have 40 to 80 points.", "The Curie–Weiss temperature is much rougher than an ordering temperature, and can have the wrong sign where couplings compete.", "A coupling's neighbours are the number of such pairs that an atom of its first site has, on average.", "With the same couplings, quantum spins S would have mean-field and Curie–Weiss temperatures (S + 1)/S times as large as these classical ones.", "With a U the couplings and magnons may still be too strong. Classical spins order too low, which can hide that in the temperature.", "An element's sites are numbered as they come in the structure.", "The remaining notes are on the crystal's structure and ground state.", "r²SCAN+U can choose the wrong magnetic order, or give one to a crystal that really has none.", "A U can give moments to a compound with one d electron that really has none, as it does the metal SrVO₃, and VO₂, whose ions really pair."], "caution": "Some of these results are doubtful; see the notes after them.", "structure": {"cell": {"a": 3.708, "b": 7.651, "c": 10.271, "alpha": 90.72, "beta": 100.06, "gamma": 103.81}, "sites": [["Ti", "1a", 0, 0, 0], ["Ti", "1a", -0.0015, 0.4998, 0.5003], ["V", "1a", 0.0354, 0.3784, 0.7957], ["V", "1a", 0.1235, 0.878, 0.2957], ["V", "1a", 0.3405, 0.7727, 0.8102], ["V", "1a", 0.3392, 0.2729, 0.31], ["V", "1a", 0.3722, 0.1547, 0.6088], ["V", "1a", 0.3836, 0.6549, 0.1086], ["O", "1a", 0.0543, 0.1969, 0.9171], ["O", "1a", 0.0499, 0.6966, 0.4172], ["O", "1a", 0.1272, 0.5871, 0.6799], ["O", "1a", 0.1321, 0.0873, 0.1796], ["O", "1a", 0.2432, 0.5708, 0.9224], ["O", "1a", 0.252, 0.0705, 0.4232], ["O", "1a", 0.3197, 0.9646, 0.6852], ["O", "1a", 0.3221, 0.4645, 0.1849], ["O", "1a", 0.4542, 0.9201, 0.9859], ["O", "1a", 0.4509, 0.4199, 0.486], ["O", "1a", 0.5405, 0.3415, 0.7623], ["O", "1a", 0.5519, 0.8409, 0.2621], ["O", "1a", 0.8228, 0.312, 0.332], ["O", "1a", 0.8235, 0.812, 0.8318], ["O", "1a", 0.917, 0.2351, 0.6142], ["O", "1a", 0.9256, 0.7352, 0.1139]], "relaxed_in": "r²SCAN+U (U = 1.4 eV on Ti and 1 eV on V)", "starting_structure": "a calculated one from the Materials Project"}, "values": {"curie_temperature_K": 34, "mean_field_temperature_K": 128, "curie_weiss_temperature_K": 121, "model_keeps_the_order": true, "magnon_bandwidth_meV": 131, "mean_spins_with_what_they_induce_μB": {"V1": 1.0, "V2": 1.0, "V3": 1.0, "V4": 1.0, "V5": 1.0, "V6": 1.0}, "chief_couplings": [{"pair": "V2–V4", "distance_Å": 2.93, "neighbours": 1, "J_meV": 4.9}, {"pair": "V1–V3", "distance_Å": 2.95, "neighbours": 1, "J_meV": 8.1}, {"pair": "V4–V5", "distance_Å": 3.2, "neighbours": 1, "J_meV": 3.4}, {"pair": "V4–V6", "distance_Å": 3.59, "neighbours": 1, "J_meV": 18.2}, {"pair": "V3–V5", "distance_Å": 3.59, "neighbours": 1, "J_meV": 19.6}, {"pair": "V2–V5", "distance_Å": 3.68, "neighbours": 1, "J_meV": 16.2}, {"pair": "V1–V6", "distance_Å": 3.68, "neighbours": 1, "J_meV": 12.0}, {"pair": "V2–V2", "distance_Å": 3.71, "neighbours": 2, "J_meV": 6.8}, {"pair": "V4–V4", "distance_Å": 3.71, "neighbours": 2, "J_meV": 5.1}]}, "ground_state": {"method": "r²SCAN+U", "program": "dft", "energy_above_hull_meV_per_atom": 23, "magnetic_order": "ferromagnetic"}, "notes_on_the_results": {"notes": ["They are fitted to E = −Σ J e·e over pairs of unit vectors, so a positive J favours parallel spins. There are 18 couplings, out to 3.7 Å, which take in those of longer bonds. Of the couplings, 9 are too small to tell from none, and taken as none. The fit misses the energies by 0.94 meV per spin, where those energies span 30 meV per spin. So large a misfit could hide weak couplings that matter, so the results are rough.", "All of one atom's couplings add up to: V1 +20.1, V2 +34.7, V3 +27.6, V4 +36.6, V5 +39.2, V6 +30.2 meV.", "In the model this order is stable against every small turn, so no spiral, canting or other order lies lower.", "In one direction its order has next to no stiffness, since its layers or chains are hardly coupled or since couplings cancel, and a lone layer or chain of such spins never quite orders. So the Monte Carlo's figure is only an estimate: the temperature at which the order spreads across the finite sample that was simulated, or across one of its layers. Whether and where the real crystal orders would depend on its anisotropy and on quantum fluctuations, which are left out.", "The magnons are from linear spin-wave theory without anisotropy, and some spins twist almost freely, at least in one direction, so no stiffness is given for the long waves."]}, "run_times": {"this_property": ["r²SCAN+U single point, 26 runs (spin-polarised): from 33 s (24 atoms, 80 k-points) to 74 s (48 atoms, 40 k-points) on 16 vCPUs (AMD EPYC), summing to 22 min.", "UppASD, classical Heisenberg Monte Carlo temperature scan with the model's ground state and spin waves (6 spins and 9 couplings per cell, supercells of some thousands of spins): 24 s on 16 vCPUs (AMD EPYC).", "Together these used 5.9 vCPU-hours."]}}